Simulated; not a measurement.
{"series": "XPS lines: Impurities in place of the oxide's cation at interface 1, in a stack of monoclinic HfO₂(001) between Ti₃AlC(001) electrodes, by the element", "what_changes": "the element. The atom with the hole differs too, as each member says", "about": "These values are gathered from the members' own records, and the series may have further members that aren't given here. A pair of members is compared in the methods that have both. The methods disagree on it if two put it in opposite orders, each by more than any stated margin, and it's otherwise too close to tell if one is within that margin. Signs are counted likewise. A percentage is null where the mean size is within the margin. Agreement between methods doesn't show that they're right.", "quantities": [{"quantity": "the change that the defect makes in an atom's O 1s binding energy, in eV", "methods_and_checks": ["XPS binding energies by ΔSCF in VASP 6.6.1, with plane waves to 420 eV and PAW potentials, in the meta-GGA r²SCAN, the meta-GGA LAK and the GGA PBEsol, each self-consistent. A binding energy is the total energy with one core electron taken from one atom, less the ground state's, with the atoms held. The valence electrons relax about the hole. The hole is spherical and has no spin, and the other core electrons are frozen, so there are no multiplets, spin–orbit splittings, satellites or widths. The structures were relaxed beforehand in our DFT code's r²SCAN. The runs have the one k-point (¼, ¼, 0), 0.2 eV of Gaussian smearing and no spin. The electron goes to the Fermi level, so the cell stays neutral. The hole's periodic images are removed by this study's own model of a Gaussian charge between grounded plates, with the oxide's calculated optical permittivity. The metal's electrons screen the hole, partly on its own atom, whose gain is counted in the bands within about 1 eV of the Fermi level. Holes are made only in the metal and within about 5.5 Å of it, since in so small a cell a further one and its images can pull the oxide's conduction band down to the Fermi level. The defect has the lowest form that a search found near its site, from starts that were built by rule or proposed by learned potentials. It's named as it was built, and its bonds show what it became. Only a few of the added and near atoms have a hole. Most near ones were picked for a bond to an added atom or for the largest change of their potential in our DFT code, so they aren't typical. The Fermi level sets its charge. Its own images are removed by that model too, with the static permittivity and a charge that is fitted to the far atoms' levels. Each binding energy is calculated as a difference from the same line in a gas, and put on an absolute scale by the measured O 1s at 539.9 eV in H₂O (as given in Huang, J. Chem. Theory Comput., 20, 7990, 2024). A shift uses no measured value. Against measurements, this study's HSE06 values (r²SCAN's at metals) were off on average by 0.32 eV (28.4%) in 55 shifts of atoms at interfaces or defects (with the right sign in 50 of the 51 of 0.3 eV or more), 0.33 eV (12.1%) in 16 shifts between layers (with the right sign in 16 of the 16 of 0.3 eV or more) and 0.42 eV (42% of a typical shift of 1 eV) in 38 lines counted from another element's or from a metal's Fermi level. Our marks are 25% with nine right signs in ten for each of the first two groups, and 0.5 eV for the third. By those, the first misses. Without GeO₂'s values, whose miss led us to change Ge's PAW file, the first group was 0.29 eV (26.6%) off, and the first misses. 49 more measured values have no calculated one. A measured peak's assignment to a bonding is itself often inferred, and some were measured on another shell, as Ga's and Ge's 3d. Of the shifts in the first two groups, O's 12 were 0.50 eV (32.1%) off. As a test of the frozen core, HSE06's shifts between gas molecules were set against all-electron ΔSCF in PySCF: O 1s was, on average over 15 shifts, 0.02 eV (1%) off. Each value is one atom's, in one small model, and atoms of one bonding differ by a few tenths of an eV in a glass. The core is frozen but for the hole."], "members": [{"member": "Al in place of Hf (built at Hf114), 2.8 Å into the monoclinic HfO₂(001) from the electrode's outer plane at interface 1: O123, 3.0 Å from the defect's centre, with bonds to three Hf", "r²SCAN": -0.65, "LAK": -0.65, "PBEsol": -0.62}, {"member": "Al in place of Hf (built at Hf114), 2.8 Å into the monoclinic HfO₂(001) from the electrode's outer plane at interface 1: O129, 3.1 Å from the defect's centre, with bonds to three Hf", "r²SCAN": -0.33, "LAK": -0.33, "PBEsol": -0.3}, {"member": "La in place of Hf (built at Hf114), 2.8 Å into the monoclinic HfO₂(001) from the electrode's outer plane at interface 1: O123, bonded to the added La, with bonds to three Hf and one La", "r²SCAN": -0.29, "LAK": -0.29, "PBEsol": -0.28}, {"member": "La in place of Hf (built at Hf114), 2.8 Å into the monoclinic HfO₂(001) from the electrode's outer plane at interface 1: O134, bonded to the added La, with bonds to two Hf and one La", "r²SCAN": -0.34, "LAK": -0.35, "PBEsol": -0.34}, {"member": "Mg in place of Hf (built at Hf114), 2.9 Å into the monoclinic HfO₂(001) from the electrode's outer plane at interface 1: O120, bonded to the added Mg, with bonds to two Hf and one Mg", "r²SCAN": -0.41, "LAK": -0.4, "PBEsol": -0.41}, {"member": "Mg in place of Hf (built at Hf114), 2.9 Å into the monoclinic HfO₂(001) from the electrode's outer plane at interface 1: O123, 2.7 Å from the defect's centre, with bonds to three Hf", "r²SCAN": -0.6, "LAK": -0.6, "PBEsol": -0.57}, {"member": "Nb in place of Hf (built at Hf114), 2.2 Å into the monoclinic HfO₂(001) from the electrode's outer plane at interface 1: O123, 3.4 Å from the defect's centre, with bonds to three Hf", "r²SCAN": -0.81, "LAK": -0.81, "PBEsol": -0.77}, {"member": "Si in place of Hf (built at Hf114), 2.9 Å into the monoclinic HfO₂(001) from the electrode's outer plane at interface 1: O104, bonded to the added Si, with bonds to one Hf, one Si and one Ti", "r²SCAN": 1.07, "LAK": 1.11, "PBEsol": 0.99}, {"member": "Si in place of Hf (built at Hf114), 2.9 Å into the monoclinic HfO₂(001) from the electrode's outer plane at interface 1: O134, bonded to the added Si, with bonds to two Hf and one Si", "r²SCAN": 1.18, "LAK": 1.24, "PBEsol": 1.08}, {"member": "Y in place of Hf (built at Hf114), 2.9 Å into the monoclinic HfO₂(001) from the electrode's outer plane at interface 1: O134, bonded to the added Y, with bonds to two Hf and one Y", "r²SCAN": -0.26, "LAK": -0.27, "PBEsol": -0.26}], "agreement": {"margin": 0.1, "all methods": {"on_each_member's_sign": {"agree": 10, "disagree": 0}, "on_each_pair's_order": {"agree": 35, "disagree": 0, "too_close_to_tell": 10}}, "LAK against r²SCAN": {"on_each_member's_sign": {"agree": 10, "disagree": 0}, "on_each_pair's_order": {"agree": 36, "disagree": 0, "too_close_to_tell": 9}, "mean_difference": 0.009, "mean_absolute_difference_as_percent_of_the_mean_size": 2.2, "mean_absolute_difference_in_changes_between_members_as_percent_of_their_mean_size": 3.2}, "PBEsol against r²SCAN": {"on_each_member's_sign": {"agree": 10, "disagree": 0}, "on_each_pair's_order": {"agree": 35, "disagree": 0, "too_close_to_tell": 10}, "mean_difference": -0.004, "mean_absolute_difference_as_percent_of_the_mean_size": 5.4, "mean_absolute_difference_in_changes_between_members_as_percent_of_their_mean_size": 7.1}}}, {"quantity": "the change that the defect makes in an atom's Al 2p binding energy, in eV", "methods_and_checks": ["XPS binding energies by ΔSCF in VASP 6.6.1, with plane waves to 420 eV and PAW potentials, in the meta-GGA r²SCAN, the meta-GGA LAK and the GGA PBEsol, each self-consistent. A binding energy is the total energy with one core electron taken from one atom, less the ground state's, with the atoms held. The valence electrons relax about the hole. The hole is spherical and has no spin, and the other core electrons are frozen, so there are no multiplets, spin–orbit splittings, satellites or widths. The structures were relaxed beforehand in our DFT code's r²SCAN. The runs have the one k-point (¼, ¼, 0), 0.2 eV of Gaussian smearing and no spin. The electron goes to the Fermi level, so the cell stays neutral. The hole's periodic images are removed by this study's own model of a Gaussian charge between grounded plates, with the oxide's calculated optical permittivity. The metal's electrons screen the hole, partly on its own atom, whose gain is counted in the bands within about 1 eV of the Fermi level. Holes are made only in the metal and within about 5.5 Å of it, since in so small a cell a further one and its images can pull the oxide's conduction band down to the Fermi level. The defect has the lowest form that a search found near its site, from starts that were built by rule or proposed by learned potentials. It's named as it was built, and its bonds show what it became. Only a few of the added and near atoms have a hole. Most near ones were picked for a bond to an added atom or for the largest change of their potential in our DFT code, so they aren't typical. The Fermi level sets its charge. Its own images are removed by that model too, with the static permittivity and a charge that is fitted to the far atoms' levels. Each binding energy is calculated as a difference from the same line in a gas, and put on an absolute scale by the measured Al 2p at 79.33 eV in Al(C₅H₇O₂)₃ (as given in Schaaf, Lawrence Berkeley Laboratory preprint LBL-4176, 1975, on an old scale that is probably about 0.2 eV low). A shift uses no measured value. Against measurements, this study's HSE06 values (r²SCAN's at metals) were off on average by 0.32 eV (28.4%) in 55 shifts of atoms at interfaces or defects (with the right sign in 50 of the 51 of 0.3 eV or more), 0.33 eV (12.1%) in 16 shifts between layers (with the right sign in 16 of the 16 of 0.3 eV or more) and 0.42 eV (42% of a typical shift of 1 eV) in 38 lines counted from another element's or from a metal's Fermi level. Our marks are 25% with nine right signs in ten for each of the first two groups, and 0.5 eV for the third. By those, the first misses. Without GeO₂'s values, whose miss led us to change Ge's PAW file, the first group was 0.29 eV (26.6%) off, and the first misses. 49 more measured values have no calculated one. A measured peak's assignment to a bonding is itself often inferred, and some were measured on another shell, as Ga's and Ge's 3d. As a test of the frozen core, HSE06's shifts between gas molecules were set against all-electron ΔSCF in PySCF: Al 2p was, on average over 2 shifts, 0.15 eV (12%) off. Each value is one atom's, in one small model, and atoms of one bonding differ by a few tenths of an eV in a glass. The core is frozen but for the hole."], "members": [{"member": "La in place of Hf (built at Hf114), 2.8 Å into the monoclinic HfO₂(001) from the electrode's outer plane at interface 1: Al93, bonded to the added La, with bonds to eight Ti and one La", "r²SCAN": -0.15, "LAK": -0.16, "PBEsol": -0.15}, {"member": "Nb in place of Hf (built at Hf114), 2.2 Å into the monoclinic HfO₂(001) from the electrode's outer plane at interface 1: Al93, bonded to the added Nb, with bonds to eight Ti and one Nb", "r²SCAN": -0.24, "LAK": -0.26, "PBEsol": -0.29}, {"member": "Y in place of Hf (built at Hf114), 2.9 Å into the monoclinic HfO₂(001) from the electrode's outer plane at interface 1: Al93, bonded to the added Y, with bonds to eight Ti and one Y", "r²SCAN": -0.08, "LAK": -0.08, "PBEsol": -0.07}], "agreement": {"margin": 0.1, "all methods": {"on_each_member's_sign": {"agree": 2, "disagree": 0, "too_close_to_tell": 1}, "on_each_pair's_order": {"agree": 1, "disagree": 0, "too_close_to_tell": 2}}, "LAK against r²SCAN": {"on_each_member's_sign": {"agree": 2, "disagree": 0, "too_close_to_tell": 1}, "on_each_pair's_order": {"agree": 1, "disagree": 0, "too_close_to_tell": 2}, "mean_difference": -0.01, "mean_absolute_difference_as_percent_of_the_mean_size": 6.4, "mean_absolute_difference_in_changes_between_members_as_percent_of_their_mean_size": 12.5}, "PBEsol against r²SCAN": {"on_each_member's_sign": {"agree": 2, "disagree": 0, "too_close_to_tell": 1}, "on_each_pair's_order": {"agree": 1, "disagree": 0, "too_close_to_tell": 2}, "mean_difference": -0.0133, "mean_absolute_difference_as_percent_of_the_mean_size": 12.8, "mean_absolute_difference_in_changes_between_members_as_percent_of_their_mean_size": 37.5}}}]}